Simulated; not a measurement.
{"formula": "LaAgSbO", "space_group": "P4/nmm", "property": "Bader charges", "method": {"name": "r²SCAN, with Bader's analysis of the density", "program": "our DFT code", "known_error": "In our tests on over 100 crystals, our DFT code's and VASP's mean charges of an element differed by 0.01 e in the median, and by about 0.3 e at most, in perchlorates, where our DFT code's match a calculation with all the electrons."}, "notes": ["A Bader charge is not an oxidation state: in a salt it's usually smaller, and in an alloy it also counts how the atoms share the space.", "Our own script averages the atoms' charges, and gives any maximum of the density on a bond between two like atoms of a non-metal or metalloid to those atoms.", "Electrons between the atoms, as in an electride, count as an atom's unless the density has a maximum there.", "The values leave out spin–orbit coupling."], "values": {"mean_charges_e": {"La": 1.99, "Ag": -0.03, "Sb": -0.6, "O": -1.36}, "mean_basin_volumes_Å3": {"La": 20.8, "Ag": 20.3, "Sb": 34.7, "O": 13.8}}, "structure": {"origin_choice": 2, "cell": {"a": 4.144, "c": 10.438}, "sites": [["La", "2c", 0.25, 0.25, 0.3859], ["Ag", "2a", 0.75, 0.25, 0], ["Sb", "2c", 0.25, 0.25, 0.8147], ["O", "2b", 0.75, 0.25, 0.5]], "relaxed_in": "r²SCAN", "starting_structure": "a calculated one from the Alexandria database"}, "ground_state": {"method": "r²SCAN", "program": "our DFT code", "energy_above_hull_meV_per_atom": 34, "magnetic_order": "none"}, "run_times": {"this_property": ["Our DFT code, r²SCAN single point with Bader charges (8 atoms, 486 k-points): 23 s on 4 vCPUs (AMD EPYC)."]}}